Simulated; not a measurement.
{"material": "amorphous SiO₂/largely crystalline HfO₂ with an oxide layer of 75% Al and 25% Ge", "family": "dipole layers between amorphous silica and largely crystalline hafnia", "design": {"dopant": "Ge", "codopant": "Al", "share": 75}, "added_cations_1e14_per_cm2": {"Al": 5.44, "Ge": 1.81}, "method": "Learned potentials made this structure. NEP89 quenched the two films, and PET-MAD relaxed them, and then, with every mass set to 25 u, melted the middle of the stack at 5000 K, held it at 3200 K for 4.5 ps, cooled it to 1400 K in 9 ps and then to 100 K, and relaxed it. r²SCAN at 500 eV (PAW, Γ point, dipole correction) then relaxed it for up to 12 steps, towards 0.12 eV/Å. Atoms tagged 0 stayed where the potentials put them, and those tagged 2 moved as one body. The undoped stacks' and crystalline oxides' values were calculated beforehand in the DFT code, with the same PAW files. A threshold shift is the vacuum step of a blank, which is the same stack with a layer of HfO₂, less this stack's.", "check_against_measurements": "This method missed its check: for six elements, differences between mean shifts were 0.32 V off, where 0.25 was allowed and predicting no change gives 0.44. That supports a large change's direction, and not its size. The other quantities are unchecked. Measured with Al alone, in other stacks: +40 mV for each 10¹⁴/cm² (Suarez-Segovia et al., IEEE Electron Device Letters), and +0.12 V for 0.56 nm of its oxide (Zheng et al., IEEE Transactions on Electron Devices, 2022). No measured shift was compared for Ge.", "limits": "There is no silicon channel, gate metal or fixed charge, and the layer was put at the interface by hand. The potentials have no explicit long-range electrostatics. PET-MAD's energies favour large dipoles more than r²SCAN's do, so it probably exaggerates differences between layers. The slab's free faces can set its gap. The melt's height is fixed by an assumed volume for each oxide, which the added thickness mostly repeats.", "note": "This is one small glass. Its step scatters from glass to glass by 0.6 to 1.2 V, depending on the layer, so only the mean of many is a prediction. A state's shares are as the DFT code divides it among the atoms, and another division would give other shares.", "zero_of_the_shifts": "The blank only adds HfO₂ to HfO₂, which should shift nothing, yet its vacuum step lies 0.26 ± 0.05 V from that of the stack with no layer, for an unknown cause. So the zero of these shifts is unsure by about that much, and those from the blank were mostly more negative than the measured ones.", "threshold_shift_of_all_cells_V": {"mean": 0.224, "standard_error": 0.083, "cells": 125, "mean_from_the_stack_with_no_layer": 0.476}, "r2SCAN": {"vacuum_step_hafnia_less_silica_eV": -2.364, "slab_gap_eV": 3.794, "highest_filled_state_shares": {"O": 0.95, "Si": 0.01, "Hf": 0.03, "Al": 0.02, "Ge": 0.0}, "lowest_empty_state_shares": {"O": 0.42, "Si": 0.0, "Hf": 0.52, "Al": 0.01, "Ge": 0.05}, "threshold_shift_V": 0.42, "largest_force_left_eV_per_angstrom": 0.033, "dopants": {"Al": {"effective_coordination_number": 4.14, "oxygen_bond_angstrom": 1.798, "share_of_its_oxygens_on_Si": 0.29, "share_of_its_oxygens_on_Hf": 0.79}, "Ge": {"effective_coordination_number": 4.42, "oxygen_bond_angstrom": 1.789, "share_of_its_oxygens_on_Si": 0.33, "share_of_its_oxygens_on_Hf": 0.67}}, "Si_O_Si_bridges": 42, "oxygens_on_one_Si": 12, "O_O_bonds": 0}, "structure_from_the_learned_potentials": {"cell_angstrom": [10.5, 10.5, 29.0], "elements": "O O O O O Si Si O Si Si Si Si O O O O O O Si O O O Si O Si Si O Si Si O O O O O O Si O O O O Si O O O O Si Si Si O O O Si Si Si O O O O O O O Si O O O Si O O Si Si O O Hf Hf O Hf Hf O Hf O O O O O Hf O O O O Hf O O Hf Hf Hf Hf Hf O Hf O O Hf Hf O O O O O O O O Hf O O Hf O Hf O O O O O Hf O O Hf O O O O O Hf O O O O Hf O Hf O O O Hf O O O O Al O Al Al Al Al O O O O O O Ge Al O O Ge O", "tags": "111000101010110100111100010011000101110011101011010100111101110001110000212121122211121111122121111122212111222222222221211111122122211121121222111111111111111111111", "positions_angstrom": [[7.391, 0.662, 10.012], [2.077, 5.847, 10.743], [1.686, 10.175, 11.019], [3.056, 2.138, 5.529], [9.836, 2.84, 7.822], [6.588, 8.017, 8.779], [9.642, 7.27, 12.534], [6.633, 6.939, 7.574], [2.475, 7.206, 9.966], [5.746, 5.693, 7.086], [6.088, 6.41, 14.753], [9.728, 3.36, 6.268], [9.538, 9.703, 10.548], [2.393, 0.073, 16.465], [7.892, 8.933, 8.624], [1.033, 8.019, 9.813], [4.562, 0.267, 6.696], [6.863, 2.815, 7.762], [6.552, 7.685, 11.994], [1.987, 2.528, 12.308], [7.724, 2.924, 11.426], [6.442, 7.443, 10.342], [1.737, 2.535, 6.363], [1.404, 1.349, 7.439], [3.181, 6.99, 6.942], [0.527, 5.416, 10.413], [0.522, 5.616, 8.771], [4.098, 9.515, 7.563], [0.481, 9.104, 10.913], [4.179, 0.071, 13.783], [2.936, 9.624, 8.715], [5.341, 8.984, 8.452], [10.031, 4.957, 6.393], [0.373, 9.268, 17.75], [1.696, 6.51, 6.541], [0.727, 2.431, 11.293], [3.406, 8.192, 10.847], [5.426, 10.239, 16.224], [3.284, 7.019, 8.577], [5.412, 4.876, 8.448], [3.104, 9.731, 10.359], [0.731, 1.689, 9.86], [5.948, 6.596, 13.113], [1.871, 3.975, 7.131], [3.431, 3.346, 14.393], [6.883, 3.196, 6.167], [6.759, 9.246, 16.145], [1.955, 3.247, 13.81], [3.531, 8.483, 6.44], [7.444, 6.424, 17.944], [0.426, 2.668, 5.407], [5.025, 10.475, 12.446], [5.512, 3.273, 8.562], [0.095, 1.511, 8.394], [9.925, 6.225, 11.291], [8.129, 7.785, 12.334], [0.246, 3.906, 10.849], [0.253, 8.434, 12.352], [6.562, 4.777, 6.038], [4.219, 0.158, 11.018], [6.085, 1.2, 12.273], [8.524, 10.183, 9.402], [9.449, 0.382, 8.297], [4.343, 6.039, 6.362], [8.344, 2.953, 5.559], [6.664, 1.817, 10.902], [5.584, 2.662, 10.04], [5.858, 9.089, 12.356], [0.892, 5.282, 7.233], [4.426, 1.811, 6.32], [4.299, 2.592, 7.743], [5.72, 2.302, 5.472], [7.421, 1.795, 23.163], [0.419, 8.01, 19.435], [2.168, 0.652, 23.582], [7.539, 2.742, 19.452], [3.92, 1.802, 23.163], [2.097, 9.44, 19.875], [9.172, 5.338, 18.246], [2.165, 5.905, 23.59], [0.417, 3.055, 21.584], [9.168, 8.345, 23.532], [7.621, 3.868, 17.684], [0.093, 10.151, 14.674], [4.142, 2.909, 19.453], [5.672, 0.651, 23.586], [7.353, 5.489, 15.177], [5.768, 9.448, 19.992], [9.367, 1.866, 19.789], [7.68, 3.589, 15.562], [5.769, 1.74, 19.777], [0.415, 5.58, 21.776], [3.915, 7.055, 23.16], [9.546, 0.436, 18.401], [9.168, 9.713, 22.054], [5.629, 5.503, 18.11], [7.393, 7.956, 19.45], [5.868, 3.085, 15.612], [1.172, 9.086, 15.798], [9.193, 6.945, 19.63], [9.165, 5.903, 23.593], [0.417, 1.798, 23.163], [5.669, 9.716, 22.057], [3.89, 9.282, 18.146], [5.667, 5.907, 23.59], [2.204, 3.847, 19.808], [9.157, 9.477, 19.815], [5.744, 4.279, 19.807], [7.42, 0.33, 21.765], [5.667, 3.094, 23.537], [9.169, 3.09, 23.546], [2.167, 9.719, 22.054], [2.164, 8.346, 23.526], [0.417, 8.306, 21.573], [7.418, 7.052, 23.162], [0.417, 0.333, 21.768], [9.167, 4.462, 22.071], [7.427, 3.053, 21.584], [5.664, 8.348, 23.532], [1.035, 1.196, 18.818], [3.918, 8.307, 21.574], [9.878, 6.77, 14.046], [2.056, 5.266, 18.245], [2.033, 4.126, 16.603], [4.914, 5.666, 15.664], [5.57, 0.148, 18.421], [0.445, 6.436, 17.858], [7.422, 8.302, 21.576], [3.917, 5.58, 21.777], [6.325, 7.92, 15.355], [3.921, 0.333, 21.77], [5.668, 4.468, 22.068], [2.17, 3.093, 23.538], [9.787, 4.467, 16.01], [8.91, 4.362, 19.957], [0.956, 2.394, 14.863], [0.416, 7.054, 23.16], [8.119, 9.96, 15.738], [3.791, 7.904, 19.519], [9.166, 0.647, 23.584], [2.876, 8.488, 15.151], [7.42, 5.579, 21.776], [2.165, 4.466, 22.066], [3.92, 3.055, 21.581], [4.347, 3.874, 17.663], [9.775, 1.668, 16.636], [8.276, 1.836, 14.319], [4.319, 3.93, 15.743], [7.554, 1.011, 18.234], [3.817, 9.967, 15.375], [9.282, 0.639, 15.165], [0.512, 2.686, 19.708], [2.401, 0.037, 18.335], [6.911, 8.998, 17.772], [3.727, 1.226, 18.527], [5.634, 6.919, 19.629], [0.195, 3.722, 18.236], [10.066, 1.727, 12.2], [1.166, 4.649, 13.686], [0.504, 3.139, 16.431], [10.139, 5.099, 14.321], [8.814, 4.169, 13.605], [2.041, 6.824, 19.805], [8.739, 2.648, 12.794], [3.763, 6.359, 18.066]]}, "structure_after_r2SCAN": {"cell_angstrom": [10.5, 10.5, 29.0], "elements": "O O O O O Si Si O Si Si Si Si O O O O O O Si O O O Si O Si Si O Si Si O O O O O O Si O O O O Si O O O O Si Si Si O O O Si Si Si O O O O O O O Si O O O Si O O Si Si O O Hf Hf O Hf Hf O Hf O O O O O Hf O O O O Hf O O Hf Hf Hf Hf Hf O Hf O O Hf Hf O O O O O O O O Hf O O Hf O Hf O O O O O Hf O O Hf O O O O O Hf O O O O Hf O Hf O O O Hf O O O O Al O Al Al Al Al O O O O O O Ge Al O O Ge O", "tags": "111000101010110100111100010011000101110011101011010100111101110001110000212121122211121111122121111122212111222222222221211111122122211121121222111111111111111111111", "positions_angstrom": [[7.365, 0.627, 9.968], [2.093, 5.851, 10.731], [1.735, 10.19, 11.023], [3.056, 2.138, 5.529], [9.836, 2.84, 7.822], [6.588, 8.017, 8.779], [9.706, 7.272, 12.498], [6.633, 6.939, 7.574], [2.486, 7.217, 9.963], [5.746, 5.693, 7.086], [6.268, 6.334, 14.551], [9.728, 3.36, 6.268], [9.561, 9.728, 10.545], [2.513, -0.086, 16.199], [7.892, 8.933, 8.624], [1.052, 8.039, 9.793], [4.562, 0.267, 6.696], [6.863, 2.815, 7.762], [6.62, 7.677, 11.929], [2.188, 2.576, 12.09], [7.845, 2.887, 11.25], [6.485, 7.414, 10.31], [1.737, 2.535, 6.363], [1.404, 1.349, 7.439], [3.181, 6.99, 6.942], [0.557, 5.4, 10.395], [0.522, 5.616, 8.771], [4.098, 9.515, 7.563], [0.517, 9.138, 10.883], [4.2, 0.05, 13.641], [2.936, 9.624, 8.715], [5.341, 8.984, 8.452], [10.031, 4.957, 6.393], [0.466, 9.136, 17.397], [1.696, 6.51, 6.541], [0.869, 2.426, 11.194], [3.421, 8.196, 10.849], [5.622, 10.154, 15.924], [3.284, 7.019, 8.577], [5.412, 4.876, 8.448], [3.142, 9.734, 10.343], [0.828, 1.668, 9.796], [6.0, 6.526, 12.943], [1.871, 3.975, 7.131], [3.66, 3.394, 14.097], [6.883, 3.196, 6.167], [6.973, 9.194, 15.842], [2.167, 3.293, 13.58], [3.531, 8.483, 6.44], [7.658, 6.353, 17.622], [0.426, 2.668, 5.407], [5.109, 10.477, 12.352], [5.512, 3.273, 8.562], [0.095, 1.511, 8.394], [9.958, 6.197, 11.286], [8.19, 7.774, 12.33], [0.275, 3.88, 10.809], [0.312, 8.425, 12.303], [6.562, 4.777, 6.038], [4.311, 0.145, 10.925], [6.156, 1.218, 12.234], [8.531, 10.174, 9.391], [9.449, 0.382, 8.297], [4.343, 6.039, 6.362], [8.344, 2.953, 5.559], [6.697, 1.818, 10.843], [5.589, 2.677, 10.045], [5.966, 9.099, 12.299], [0.892, 5.282, 7.233], [4.426, 1.811, 6.32], [4.299, 2.592, 7.743], [5.72, 2.302, 5.472], [7.624, 1.683, 22.822], [0.61, 7.911, 19.092], [2.371, 0.539, 23.242], [7.736, 2.641, 19.128], [4.124, 1.689, 22.822], [2.294, 9.338, 19.517], [9.373, 5.253, 17.929], [2.368, 5.793, 23.25], [0.621, 2.942, 21.243], [9.371, 8.232, 23.191], [7.788, 3.804, 17.39], [0.305, 10.127, 14.389], [4.343, 2.803, 19.129], [5.876, 0.539, 23.245], [7.548, 5.421, 14.907], [5.965, 9.343, 19.658], [9.556, 1.755, 19.46], [7.862, 3.518, 15.295], [5.966, 1.638, 19.45], [0.619, 5.468, 21.435], [4.119, 6.943, 22.82], [9.728, 0.331, 18.06], [9.372, 9.6, 21.713], [5.852, 5.411, 17.796], [7.609, 7.861, 19.118], [6.058, 3.021, 15.309], [1.273, 8.92, 15.461], [9.403, 6.84, 19.318], [9.369, 5.791, 23.253], [0.62, 1.686, 22.823], [5.873, 9.604, 21.717], [4.112, 9.18, 17.805], [5.871, 5.795, 23.249], [2.411, 3.744, 19.5], [9.352, 9.379, 19.498], [5.94, 4.174, 19.5], [7.624, 0.218, 21.425], [5.871, 2.981, 23.197], [9.372, 2.977, 23.205], [2.37, 9.606, 21.713], [2.368, 8.234, 23.186], [0.62, 8.194, 21.233], [7.622, 6.94, 22.822], [0.62, 0.221, 21.427], [9.371, 4.35, 21.73], [7.631, 2.94, 21.244], [5.867, 8.235, 23.192], [1.22, 1.078, 18.506], [4.122, 8.195, 21.234], [10.036, 6.779, 14.008], [2.26, 5.185, 17.961], [2.253, 4.031, 16.34], [5.14, 5.596, 15.51], [5.773, 0.061, 18.104], [0.654, 6.347, 17.541], [7.626, 8.19, 21.235], [4.12, 5.467, 21.437], [6.543, 7.842, 15.109], [4.125, 0.221, 21.429], [5.871, 4.355, 21.727], [2.373, 2.98, 23.197], [9.98, 4.404, 15.782], [9.112, 4.258, 19.631], [1.174, 2.388, 14.585], [0.619, 6.942, 22.819], [8.326, 9.914, 15.42], [4.005, 7.803, 19.179], [9.37, 0.534, 23.243], [3.018, 8.339, 14.901], [7.623, 5.467, 21.436], [2.368, 4.353, 21.726], [4.123, 2.943, 21.24], [4.569, 3.768, 17.366], [9.974, 1.614, 16.335], [8.437, 1.803, 14.078], [4.519, 3.861, 15.492], [7.747, 0.943, 17.892], [3.942, 9.821, 15.187], [9.486, 0.603, 14.857], [0.696, 2.565, 19.387], [2.596, -0.058, 18.013], [7.155, 8.941, 17.462], [3.92, 1.126, 18.201], [5.849, 6.824, 19.299], [0.399, 3.632, 17.955], [10.252, 1.682, 12.118], [1.368, 4.696, 13.503], [0.71, 3.066, 16.163], [10.327, 5.086, 14.13], [9.032, 4.153, 13.376], [2.238, 6.736, 19.497], [8.906, 2.64, 12.573], [3.967, 6.25, 17.782]]}, "run_times": ["melt and quench of 2 cells with the learned potential PET-MAD, 64 runs (165 atoms): 2,256 to 6,742 s each on 4 vCPUs (AMD EPYC, Intel Xeon).", "r²SCAN relaxation, 128 runs (165 atoms): 96 to 715 s each on 16 vCPUs (AMD EPYC, Intel Xeon).", "HSE06 single point, 4 runs (165 atoms): 383 to 537 s each on 16 vCPUs (AMD EPYC)."]}